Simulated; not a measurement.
{"material": "ZrSe₂ on PtSe₂", "family": "stacked monolayers of transition-metal dichalcogenides", "design": {"first": "PtSe2", "second": "ZrSe2"}, "what": "The band offsets of one monolayer on another. The barrier for an electron is the second sheet's conduction edge less the first's, and for a hole the first's valence edge less the second's. Where a sheet's two faces are of different elements, the one named last faces the other sheet. A polar sheet's free structure may be given either way up. No sheet's stability was tested. Structures are Cartesian, in Å.", "method": "Each free sheet is relaxed in r²SCAN+rVV10 within its structure type, after a rough relaxation in PBEsol. Its band edges against the vacuum are HSE06's, with r²SCAN's shift by spin–orbit coupling. A slightly strained common cell, relaxed in r²SCAN+rVV10, adds the dipole that joining makes. It stands for a twisted or incommensurate stack, on which the spacing and binding depend. The sheets' mixing of states and screening of each other are left out, as are excitons, and an alloy is one ordered cell. All is in VASP, without spin polarisation.", "check_against_measurements": {"summary": "Five measured barriers for electrons, all between dichalcogenides of Mo, W or Pt, were missed by 0.07 eV on average, and the difference between two that share a sheet by 0.13 eV, against 0.29 for predicting no change. Three are differences of excitons' energies that neglect their binding, so are probably too small (Baranowski 2017, Catanzaro 2023, Zhao 2024), one is converted from a valence offset (Li 2021, with Goryca 2019's gaps), and the only one from tunnelling spectra was missed by 0.26 eV (Zhang 2025). No polar sheet, no sheet of Zr, Hf or Pd, and no gap or binding energy was checked.", "properties": {"barrier for electrons": {"bar": "missed, with only five measured junctions and four independent changes, where it asks for six of each (their error in a change was 0.13 eV, against 0.29 for predicting none)", "least_change_taken_as_resolved": "0.3 eV"}}, "failed": {"barrier for holes": "an error in a change of 1.12 eV, against a bar of 0.35 and 1.07 for predicting no change, mostly through three doubtful measurements among nine"}}, "caution": "Some of these results are doubtful; see the notes after them.", "first": {"name": "PtSe2", "formula": "PtSe2", "structure_type": "octahedra, like CdI₂", "edges_against_the_facing_vacuum_eV": {"r2SCAN": {"valence": -5.928, "conduction": -4.34}, "HSE06": {"valence": -6.099, "conduction": -4.167}, "HSE06_with_spin_orbit_shift": {"valence": -5.895, "conduction": -4.154}}, "edges_in_this_cell's_zone": ["Γ", "0.49 Å⁻¹ from Γ"], "gap_eV": 1.741, "least_direct_gap_eV": 2.075, "vacuum_rise_from_far_to_facing_side_eV": 0.0, "before_relaxing": {"symbols": ["Se", "Pt", "Se"], "cell": [[3.6608, 0.0, 0.0], [-1.8304, 3.170346, 0.0], [0.0, 0.0, 16.888908]], "positions": [[-0.0, 2.113564, 7.0], [0.0, 0.0, 8.444454], [1.8304, 1.056782, 9.888908]]}, "relaxed": {"symbols": ["Se", "Pt", "Se"], "cell": [[3.688999, 0.0, 0.0], [-1.844499, 3.194767, 0.0], [0.0, 0.0, 16.65252]], "positions": [[-0.0, 2.129845, 7.0], [-0.0, 0.0, 8.32626], [1.844499, 1.064922, 9.65252]]}}, "second": {"name": "ZrSe2", "formula": "ZrSe2", "structure_type": "octahedra, like CdI₂", "edges_against_the_facing_vacuum_eV": {"r2SCAN": {"valence": -5.984, "conduction": -5.126}, "HSE06": {"valence": -6.212, "conduction": -4.981}, "HSE06_with_spin_orbit_shift": {"valence": -6.053, "conduction": -4.978}}, "edges_in_this_cell's_zone": ["Γ", "M"], "gap_eV": 1.075, "least_direct_gap_eV": 1.757, "vacuum_rise_from_far_to_facing_side_eV": -0.0, "before_relaxing": {"symbols": ["Se", "Zr", "Se"], "cell": [[3.8896, 0.0, 0.0], [-1.9448, 3.368492, 0.0], [0.0, 0.0, 17.069465]], "positions": [[0.0, 2.245662, 7.0], [0.0, 0.0, 8.534733], [1.9448, 1.122831, 10.069465]]}, "relaxed": {"symbols": ["Se", "Zr", "Se"], "cell": [[3.796468, 0.0, 0.0], [-1.898234, 3.287837, 0.0], [0.0, 0.0, 17.132523]], "positions": [[-0.0, 2.191892, 7.0], [-0.0, 0.0, 8.566262], [1.898234, 1.095946, 10.132523]]}}, "alignment": "type II, with electrons in ZrSe₂ and holes in PtSe₂, 0.99 eV apart", "barriers_from_first_into_second_eV": {"electron": -0.755, "hole": 0.089}, "stack": {"principal_strains": [[0.0147, 0.0147], [-0.0141, -0.0141]], "spacing_A": 3.401, "rigid_binding_meV_per_A2": 14.78, "rise_of_second_sheet_by_the_dipole_eV": 0.068, "before_relaxing": {"symbols": ["Se", "Pt", "Se", "Se", "Pt", "Se", "Se", "Pt", "Se", "Se", "Pt", "Se", "Se", "Pt", "Se", "Se", "Pt", "Se", "Se", "Pt", "Se", "Se", "Zr", "Se", "Se", "Zr", "Se", "Se", "Zr", "Se", "Se", "Zr", "Se", "Se", "Zr", "Se", "Se", "Zr", "Se", "Se", "Zr", "Se"], "cell": [[9.903363, 0.0, 0.0], [-4.951681, 8.576563, 0.0], [0.0, 0.0, 23.061043]], "positions": [[4.244298, 0.816815, 7.0], [6.366448, 1.225223, 8.32626], [4.951682, 2.858854, 9.65252], [3.536915, 4.492485, 7.0], [5.659065, 4.900893, 8.32626], [4.244299, 6.534523, 9.65252], [0.707383, 2.042038, 7.0], [2.829532, 2.450446, 8.32626], [1.414767, 4.084077, 9.65252], [2.829532, 8.168154, 7.0], [0.0, 0.0, 8.32626], [8.488597, 1.63363, 9.65252], [-0.0, 5.717708, 7.0], [2.122149, 6.126116, 8.32626], [0.707384, 7.759746, 9.65252], [7.07383, 3.267262, 7.0], [-0.707383, 3.67567, 8.32626], [-2.122149, 5.3093, 9.65252], [-3.536915, 6.942931, 7.0], [-1.414766, 7.351339, 8.32626], [2.12215, 0.408407, 9.65252], [2.432149, 5.4793, 16.061043], [1.724766, 7.521339, 14.494781], [0.31, 5.887708, 12.92852], [5.261682, 3.028854, 16.061043], [4.554298, 5.070893, 14.494781], [3.139532, 3.437262, 12.92852], [8.091214, 0.578407, 16.061043], [7.383831, 2.620446, 14.494781], [5.969065, 0.986815, 12.92852], [-1.104766, 4.254077, 16.061043], [-1.812149, 6.296116, 14.494781], [6.676448, 4.662485, 12.92852], [1.724766, 1.80363, 16.061043], [1.017383, 3.84567, 14.494781], [-0.397383, 2.212038, 12.92852], [-0.397383, 7.929746, 16.061043], [3.846915, 1.395223, 14.494781], [-2.519532, 8.338155, 12.92852], [5.969065, 6.704523, 16.061043], [0.31, 0.17, 14.494781], [3.846915, 7.112931, 12.92852]]}, "relaxed": {"symbols": ["Se", "Pt", "Se", "Se", "Pt", "Se", "Se", "Pt", "Se", "Se", "Pt", "Se", "Se", "Pt", "Se", "Se", "Pt", "Se", "Se", "Pt", "Se", "Se", "Zr", "Se", "Se", "Zr", "Se", "Se", "Zr", "Se", "Se", "Zr", "Se", "Se", "Zr", "Se", "Se", "Zr", "Se", "Se", "Zr", "Se"], "cell": [[9.903363, 0.0, 0.0], [-4.951681, 8.576563, 0.0], [0.0, 0.0, 23.176404]], "positions": [[4.243322, 0.817725, 7.0], [6.365532, 1.225298, 8.298222], [4.953915, 2.858347, 9.598923], [3.538074, 4.493653, 7.001092], [5.659838, 4.899438, 8.29824], [4.247572, 6.529472, 9.586699], [0.708027, 2.041568, 7.001786], [2.83018, 2.452227, 8.298703], [1.413983, 4.083292, 9.598735], [2.829042, 8.168034, 7.001094], [-0.000523, 0.000148, 8.29965], [8.482322, 1.630976, 9.593451], [-0.000518, 5.717439, 7.002767], [2.121265, 6.125704, 8.299451], [0.707244, 7.761357, 9.598302], [7.074428, 3.26587, 7.000144], [-0.706729, 3.675667, 8.299804], [-2.118917, 5.311149, 9.594324], [-3.53719, 6.942946, 7.001414], [-1.413962, 7.351176, 8.298783], [2.120858, 0.413878, 9.587016], [2.431662, 5.478026, 16.175816], [1.72443, 7.521642, 14.585982], [0.309779, 5.886585, 12.987983], [5.261277, 3.028329, 16.176309], [4.554292, 5.071076, 14.584598], [3.140316, 3.436683, 12.989304], [8.089878, 0.579553, 16.176404], [7.383717, 2.620022, 14.583078], [5.969361, 0.988374, 12.988124], [-1.104925, 4.254363, 16.175473], [-1.813262, 6.296559, 14.585237], [6.672062, 4.660119, 12.99375], [1.725737, 1.804651, 16.17595], [1.017719, 3.845221, 14.587276], [-0.394584, 2.214641, 12.995527], [-0.395889, 7.929527, 16.176026], [3.847672, 1.395707, 14.584558], [-2.517069, 8.334216, 13.003703], [5.969238, 6.703818, 16.176176], [0.310358, 0.1702, 14.582647], [3.844102, 7.11656, 13.003929]]}}, "notes_on_the_results": {"warnings": ["One barrier is too near zero for this method to settle the type of alignment."]}, "run_times": ["r²SCAN+rVV10 relaxation of a free sheet in VASP, on 9×9 k-points (3 atoms): 258 s on 16 vCPUs (Intel Xeon).", "r²SCAN and HSE06 bands of a free sheet in VASP, on 12×12 k-points, 2 runs (3 atoms): 101 to 206 s each on 16 vCPUs (AMD EPYC).", "r²SCAN bands of a free sheet with spin–orbit coupling in VASP, on 24×24 k-points, 2 runs (3 atoms): 111 to 168 s each on 16 vCPUs (AMD EPYC).", "r²SCAN+rVV10 relaxation of a free sheet in VASP, on 8×8 k-points (3 atoms): 303 s on 16 vCPUs (Intel Xeon).", "r²SCAN+rVV10 search for the stack's spacing in VASP, on 3×3 k-points (42 atoms): 1,985 s on 16 vCPUs (AMD EPYC).", "r²SCAN+rVV10 relaxation of the stack in VASP, on 3×3 k-points (42 atoms): 1,345 s on 16 vCPUs (AMD EPYC).", "r²SCAN+rVV10 energy and dipole of the stack in VASP, on 3×3 k-points (42 atoms): 739 s on 16 vCPUs (Intel Xeon).", "r²SCAN+rVV10 energy and dipole of the stack's lower sheet in VASP, on 3×3 k-points (21 atoms): 421 s on 16 vCPUs (AMD EPYC).", "r²SCAN+rVV10 energy and dipole of the stack's upper sheet in VASP, on 3×3 k-points (21 atoms): 490 s on 16 vCPUs (Intel Xeon)."]}